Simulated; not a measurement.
{"material": "amorphous SiO₂/largely crystalline HfO₂ with an oxide layer of 75% Nb and 25% Y", "family": "dipole layers between amorphous silica and largely crystalline hafnia", "design": {"dopant": "Y", "codopant": "Nb", "share": 75}, "added_cations_1e14_per_cm2": {"Nb": 5.44, "Y": 1.81}, "method": "Learned potentials made this structure. NEP89 quenched the two films, and PET-MAD relaxed them, and then, with every mass set to 25 u, melted the middle of the stack at 5000 K, held it at 3200 K for 4.5 ps, cooled it to 1400 K in 9 ps and then to 100 K, and relaxed it. r²SCAN at 500 eV (PAW, Γ point, dipole correction) then relaxed it for up to 12 steps, towards 0.12 eV/Å. Atoms tagged 0 stayed where the potentials put them, and those tagged 2 moved as one body. The undoped stacks' and crystalline oxides' values were calculated beforehand in the DFT code, with the same PAW files. A threshold shift is the vacuum step of a blank, which is the same stack with a layer of HfO₂, less this stack's.", "check_against_measurements": "This method missed its check: for six elements, differences between mean shifts were 0.32 V off, where 0.25 was allowed and predicting no change gives 0.44. That supports a large change's direction, and not its size. The other quantities are unchecked. No measured shift was compared for Nb. Measured with Y alone, in other stacks: −0.14 V for 0.1 nm of its oxide, and −0.22 V for 0.7 nm (Zheng et al., IEEE Transactions on Electron Devices, 2022).", "limits": "There is no silicon channel, gate metal or fixed charge, and the layer was put at the interface by hand. The potentials have no explicit long-range electrostatics. PET-MAD's energies favour large dipoles more than r²SCAN's do, so it probably exaggerates differences between layers. The slab's free faces can set its gap. The melt's height is fixed by an assumed volume for each oxide, which the added thickness mostly repeats.", "note": "This is one small glass. Its step scatters from glass to glass by 0.6 to 1.2 V, depending on the layer, so only the mean of many is a prediction. A state's shares are as the DFT code divides it among the atoms, and another division would give other shares.", "zero_of_the_shifts": "The blank only adds HfO₂ to HfO₂, which should shift nothing, yet its vacuum step lies 0.26 ± 0.05 V from that of the stack with no layer, for an unknown cause. So the zero of these shifts is unsure by about that much, and those from the blank were mostly more negative than the measured ones. This layer's mean shift is negative from the blank and positive from the stack with no layer, so the calculation doesn't show which way it moves a threshold.", "threshold_shift_of_all_cells_V": {"mean": -0.268, "standard_error": 0.062, "cells": 126, "mean_from_the_stack_with_no_layer": 0.007}, "r2SCAN": {"vacuum_step_hafnia_less_silica_eV": -0.697, "slab_gap_eV": 3.421, "highest_filled_state_shares": {"O": 0.95, "Si": 0.0, "Hf": 0.04, "Nb": 0.0, "Y": 0.0}, "lowest_empty_state_shares": {"O": 0.32, "Si": 0.0, "Hf": 0.02, "Nb": 0.65, "Y": 0.01}, "threshold_shift_V": -0.569, "largest_force_left_eV_per_angstrom": 0.096, "dopants": {"Nb": {"effective_coordination_number": 4.56, "oxygen_bond_angstrom": 1.911, "share_of_its_oxygens_on_Si": 0.17, "share_of_its_oxygens_on_Hf": 0.5}, "Y": {"effective_coordination_number": 5.57, "oxygen_bond_angstrom": 2.242, "share_of_its_oxygens_on_Si": 0.08, "share_of_its_oxygens_on_Hf": 0.58}}, "Si_O_Si_bridges": 45, "oxygens_on_one_Si": 6, "O_O_bonds": 0}, "structure_from_the_learned_potentials": {"cell_angstrom": [10.5, 10.5, 30.0], "elements": "O O Si O O O O O O Si Si O Si Si Si O O O Si O O O Si O O O Si Si O O Si O O O Si O Si O O Si O O O O O Si O Si O Si Si O O Si Si Si O O O O O Si O O O O Si Si O O O O Hf O O Hf Hf O O Hf O O O Hf O O O O O O O O O Hf O O O Hf Hf O O Hf O Hf O O Hf O Hf O Hf O O O Hf O Hf Hf O O O O O Hf Hf O Hf Hf Hf Hf O O O O O O Hf O O O O Hf O O O O Nb O O O Nb O Nb Nb Nb O O Y Y O O O Nb O O O O O O O", "tags": "01111011100000101111101111100001011011100010001001100011011011101101010121122121111122211211222211222111122221212111122222112112111111221122222211111111111111111111111111", "positions_angstrom": [[4.499, 5.243, 8.269], [1.757, 2.507, 10.126], [4.43, 3.606, 12.286], [8.029, 5.77, 13.527], [1.39, 0.865, 12.348], [5.368, 9.921, 8.099], [0.239, 4.676, 16.039], [6.907, 0.121, 12.426], [7.83, 6.99, 11.112], [0.792, 3.009, 8.92], [7.914, 2.068, 6.645], [8.447, 5.785, 8.779], [2.76, 0.124, 5.905], [0.438, 2.083, 6.135], [8.809, 5.969, 10.339], [2.792, 8.955, 5.492], [1.29, 8.966, 13.484], [10.379, 6.361, 10.439], [1.709, 7.457, 13.914], [5.77, 6.888, 12.825], [9.53, 10.38, 13.003], [0.823, 3.657, 5.75], [3.486, 8.365, 10.757], [6.109, 1.062, 10.093], [7.566, 10.372, 14.922], [8.121, 2.128, 11.482], [1.564, 2.361, 11.754], [3.788, 9.513, 8.293], [1.086, 4.467, 8.201], [6.609, 2.054, 5.64], [2.963, 7.455, 6.322], [4.364, 7.103, 10.192], [4.731, 3.863, 6.015], [4.702, 4.345, 13.717], [3.987, 5.548, 9.85], [4.02, 1.155, 5.487], [1.329, 6.475, 11.118], [0.6, 0.612, 14.922], [4.134, 8.87, 12.123], [8.201, 5.135, 7.322], [9.337, 1.757, 5.892], [6.716, 5.608, 6.753], [0.088, 3.108, 12.108], [8.079, 3.522, 7.349], [2.84, 0.066, 7.524], [6.01, 0.874, 8.515], [4.664, 4.509, 10.922], [5.057, 2.26, 6.173], [9.622, 5.495, 6.551], [9.276, 3.151, 11.082], [6.646, 1.453, 11.561], [3.342, 8.028, 7.8], [1.396, 0.926, 5.445], [5.08, 5.308, 6.74], [0.597, 10.446, 13.467], [7.401, 6.973, 12.701], [7.493, 1.018, 7.836], [2.882, 3.067, 12.368], [1.933, 7.952, 10.885], [1.676, 6.366, 6.339], [2.388, 5.475, 10.344], [4.637, 7.922, 13.309], [9.812, 2.975, 9.583], [4.261, 6.503, 5.942], [3.502, 9.674, 9.848], [1.163, 6.371, 12.766], [0.707, 5.04, 6.689], [8.025, 9.958, 13.408], [0.707, 1.94, 7.717], [8.603, 4.595, 11.168], [5.08, 1.998, 7.786], [5.507, 2.392, 12.213], [9.134, 4.764, 23.016], [5.737, 7.547, 20.564], [6.064, 6.351, 16.115], [3.883, 2.177, 24.122], [7.383, 2.178, 24.124], [0.348, 0.162, 18.991], [5.632, 6.126, 24.497], [2.258, 3.805, 19.177], [1.321, 5.554, 18.463], [5.661, 5.017, 20.91], [4.007, 10.487, 18.836], [5.554, 3.814, 19.207], [0.379, 8.9, 22.74], [9.135, 3.322, 24.546], [3.882, 8.9, 22.737], [2.23, 10.273, 20.851], [5.597, 2.351, 20.669], [3.886, 6.178, 22.538], [3.953, 5.079, 18.978], [9.449, 9.642, 17.121], [7.377, 8.898, 22.739], [9.127, 10.012, 23.023], [7.38, 6.18, 22.538], [9.128, 0.878, 24.496], [6.058, 1.187, 16.841], [0.313, 1.444, 20.519], [5.63, 10.016, 23.026], [7.387, 3.649, 22.73], [2.132, 3.319, 24.54], [0.346, 6.468, 20.25], [5.567, 10.274, 20.879], [0.152, 0.619, 16.858], [9.15, 5.101, 20.821], [0.383, 6.18, 22.537], [5.635, 4.766, 23.015], [5.631, 0.881, 24.503], [0.379, 7.423, 24.126], [3.853, 7.967, 18.96], [3.881, 7.424, 24.126], [4.062, 0.57, 15.499], [9.126, 8.568, 24.551], [2.059, 7.543, 20.65], [7.368, 1.215, 20.435], [2.231, 2.344, 20.683], [7.485, 6.455, 20.453], [0.381, 2.176, 24.12], [2.13, 6.124, 24.493], [3.885, 3.648, 22.728], [2.131, 0.877, 24.493], [0.378, 0.929, 22.537], [7.453, 7.765, 18.575], [9.191, 9.222, 19.085], [7.377, 7.424, 24.127], [7.372, 10.278, 19.031], [2.168, 9.082, 19.211], [2.13, 10.011, 23.021], [5.667, 9.04, 19.172], [3.869, 6.481, 20.423], [9.066, 6.839, 16.066], [9.154, 10.355, 20.883], [7.023, 5.269, 18.816], [3.227, 5.228, 16.17], [3.888, 0.929, 22.539], [2.13, 8.567, 24.549], [3.911, 1.202, 20.499], [5.53, 3.704, 16.797], [7.378, 0.93, 22.54], [0.383, 3.649, 22.726], [5.628, 8.57, 24.555], [2.134, 4.763, 23.015], [9.131, 6.126, 24.495], [5.633, 3.324, 24.541], [3.334, 7.184, 13.925], [3.889, 2.494, 18.7], [7.336, 2.526, 16.51], [5.67, 9.034, 17.088], [1.942, 2.137, 16.982], [9.156, 7.669, 20.538], [3.344, 1.018, 17.172], [2.082, 5.006, 20.843], [4.808, 4.944, 15.563], [0.384, 6.232, 16.894], [7.658, 6.369, 17.171], [7.184, 2.621, 18.723], [2.102, 10.07, 17.248], [9.075, 4.384, 14.586], [9.039, 3.821, 18.876], [0.487, 8.017, 18.708], [5.275, 8.884, 14.393], [7.596, 2.766, 14.714], [5.805, 10.12, 15.682], [9.014, 2.358, 20.6], [8.065, 4.445, 16.637], [7.926, 8.365, 13.305], [1.196, 7.203, 15.423], [0.463, 2.94, 19.047], [9.122, 2.013, 16.975], [9.441, 5.975, 18.342]]}, "structure_after_r2SCAN": {"cell_angstrom": [10.5, 10.5, 30.0], "elements": "O O Si O O O O O O Si Si O Si Si Si O O O Si O O O Si O O O Si Si O O Si O O O Si O Si O O Si O O O O O Si O Si O Si Si O O Si Si Si O O O O O Si O O O O Si Si O O O O Hf O O Hf Hf O O Hf O O O Hf O O O O O O O O O Hf O O O Hf Hf O O Hf O Hf O O Hf O Hf O Hf O O O Hf O Hf Hf O O O O O Hf Hf O Hf Hf Hf Hf O O O O O O Hf O O O O Hf O O O O Nb O O O Nb O Nb Nb Nb O O Y Y O O O Nb O O O O O O O", "tags": "01111011100000101111101111100001011011100010001001100011011011101101010121122121111122211211222211222111122221212111122222112112111111221122222211111111111111111111111111", "positions_angstrom": [[4.499, 5.243, 8.269], [1.827, 2.557, 10.08], [4.54, 3.622, 12.275], [8.161, 5.802, 13.488], [1.56, 0.881, 12.225], [5.368, 9.921, 8.099], [0.649, 4.758, 16.022], [7.03, 0.107, 12.368], [7.922, 7.016, 11.073], [0.792, 3.009, 8.92], [7.914, 2.068, 6.645], [8.447, 5.785, 8.779], [2.76, 0.124, 5.905], [0.438, 2.083, 6.135], [8.884, 5.974, 10.319], [2.792, 8.955, 5.492], [1.423, 8.994, 13.367], [10.458, 6.374, 10.412], [1.866, 7.511, 13.831], [5.921, 6.952, 12.819], [9.705, 10.427, 12.849], [0.823, 3.657, 5.75], [3.577, 8.38, 10.758], [6.128, 1.059, 10.088], [7.845, 10.437, 14.816], [8.17, 2.147, 11.458], [1.677, 2.402, 11.704], [3.788, 9.513, 8.293], [1.086, 4.467, 8.201], [6.609, 2.054, 5.64], [2.963, 7.455, 6.322], [4.426, 7.106, 10.179], [4.731, 3.863, 6.015], [4.866, 4.376, 13.674], [4.042, 5.549, 9.857], [4.02, 1.155, 5.487], [1.397, 6.474, 11.122], [0.813, 0.653, 14.788], [4.324, 8.95, 12.048], [8.201, 5.135, 7.322], [9.337, 1.757, 5.892], [6.716, 5.608, 6.753], [0.192, 3.116, 12.084], [8.079, 3.522, 7.349], [2.84, 0.066, 7.524], [6.01, 0.874, 8.515], [4.762, 4.516, 10.903], [5.057, 2.26, 6.173], [9.622, 5.495, 6.551], [9.344, 3.156, 11.104], [6.713, 1.45, 11.538], [3.342, 8.028, 7.8], [1.396, 0.926, 5.445], [5.08, 5.308, 6.74], [0.763, 10.48, 13.341], [7.548, 7.011, 12.674], [7.493, 1.018, 7.836], [2.978, 3.117, 12.34], [2.036, 7.94, 10.931], [1.676, 6.366, 6.339], [2.452, 5.467, 10.363], [4.799, 8.015, 13.259], [9.832, 2.946, 9.592], [4.261, 6.503, 5.942], [3.494, 9.679, 9.838], [1.218, 6.373, 12.78], [0.707, 5.04, 6.689], [8.221, 9.99, 13.296], [0.707, 1.94, 7.717], [8.705, 4.613, 11.168], [5.08, 1.998, 7.786], [5.584, 2.378, 12.216], [9.538, 4.926, 22.928], [6.143, 7.698, 20.47], [6.44, 6.43, 16.024], [4.287, 2.339, 24.034], [7.787, 2.34, 24.036], [0.732, 0.276, 18.894], [6.036, 6.288, 24.409], [2.644, 3.944, 19.136], [1.668, 5.671, 18.435], [6.07, 5.165, 20.816], [4.375, 10.622, 18.748], [5.942, 3.942, 19.117], [0.783, 9.062, 22.652], [9.539, 3.484, 24.458], [4.286, 9.062, 22.649], [2.614, 10.428, 20.757], [5.982, 2.498, 20.574], [4.29, 6.34, 22.45], [4.34, 5.21, 18.913], [9.838, 9.697, 17.028], [7.781, 9.06, 22.651], [9.531, 10.174, 22.935], [7.784, 6.342, 22.45], [9.532, 1.04, 24.408], [6.432, 1.285, 16.73], [0.706, 1.571, 20.426], [6.034, 10.178, 22.938], [7.791, 3.811, 22.642], [2.536, 3.481, 24.452], [0.752, 6.621, 20.207], [5.957, 10.426, 20.784], [0.53, 0.678, 16.75], [9.558, 5.245, 20.725], [0.787, 6.342, 22.449], [6.039, 4.928, 22.927], [6.035, 1.043, 24.415], [0.783, 7.585, 24.038], [4.243, 8.099, 18.882], [4.285, 7.586, 24.038], [4.401, 0.759, 15.393], [9.53, 8.73, 24.463], [2.463, 7.699, 20.58], [7.761, 1.357, 20.341], [2.63, 2.496, 20.624], [7.877, 6.58, 20.364], [0.785, 2.338, 24.032], [2.534, 6.286, 24.405], [4.289, 3.81, 22.64], [2.535, 1.039, 24.405], [0.782, 1.091, 22.449], [7.831, 7.889, 18.46], [9.582, 9.345, 19.002], [7.781, 7.586, 24.039], [7.767, 10.402, 18.95], [2.556, 9.219, 19.126], [2.534, 10.173, 22.933], [6.051, 9.184, 19.085], [4.274, 6.628, 20.341], [9.412, 6.799, 15.886], [9.558, 10.504, 20.792], [7.403, 5.396, 18.724], [3.62, 5.376, 16.149], [4.292, 1.091, 22.451], [2.534, 8.729, 24.461], [4.299, 1.342, 20.412], [5.896, 3.788, 16.683], [7.782, 1.092, 22.452], [0.787, 3.811, 22.638], [6.032, 8.732, 24.467], [2.538, 4.925, 22.927], [9.535, 6.288, 24.407], [6.037, 3.486, 24.453], [3.474, 7.229, 13.75], [4.25, 2.627, 18.599], [7.751, 2.601, 16.426], [6.01, 9.156, 17.005], [2.281, 2.234, 16.847], [9.538, 7.807, 20.444], [3.704, 1.168, 17.078], [2.488, 5.166, 20.778], [5.162, 5.031, 15.482], [0.745, 6.328, 16.849], [8.017, 6.482, 17.086], [7.567, 2.743, 18.631], [2.488, 10.177, 17.15], [9.432, 4.616, 14.57], [9.444, 3.936, 18.774], [0.883, 8.133, 18.641], [5.414, 8.948, 14.382], [8.065, 2.872, 14.648], [6.092, 10.226, 15.582], [9.405, 2.497, 20.5], [8.43, 4.518, 16.602], [8.126, 8.398, 13.244], [1.479, 7.337, 15.379], [0.868, 3.059, 18.968], [9.516, 2.072, 16.946], [9.786, 6.126, 18.226]]}, "run_times": ["melt and quench of 2 cells with the learned potential PET-MAD, 64 runs (170 atoms): 3,307 to 7,091 s each on 4 vCPUs (AMD EPYC, Intel Xeon).", "r²SCAN relaxation, 127 runs (170 atoms): 112 to 1,051 s each on 16 vCPUs (AMD EPYC, Intel Xeon).", "HSE06 single point, 4 runs (170 atoms): 429 to 949 s each on 16 vCPUs (AMD EPYC, Intel Xeon)."]}